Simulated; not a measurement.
{"formula": "SrCu2GeSe4", "space_group": "Ama2", "property": "Raman spectrum", "method": {"name": "harmonic modes at Γ, from force constants, Born charges and Raman tensors by perturbation theory in r²SCAN, with Placzek's formula for a powder's areas at 532 nm and 300 K, off resonance", "program": "The DFT code, with our own scripts for the modes, their symmetries and their areas", "known_error": "In our tests on 40 insulators, half of 110 measured Raman lines were met within 1.4%, and nine in ten within 7%; the line of largest area was the one that is measured strongest in 8 of 10 crystals (whose spectra we took from memory), and no efficiency was set against a measured one."}, "notes": ["Strongest means of largest area. Widths aren't calculated, and a narrow line may stand taller.", "Only a few kinds of bond are examined in naming a mode's motion, so it may also stretch others.", "Polar modes are given at their transverse frequencies, with only the Raman area that is scattered within about 15 cm⁻¹ of those. Their longitudinal and oblique waves scatter at other frequencies, and are left out of the lines, the total and the shares.", "Copper's filled 3d levels lie too high in r²SCAN, which often makes the gap far too narrow, so the electrons' response may be several times too large.", "Stability away from Γ wasn't calculated.", "The remaining notes are on the crystal's structure and ground state.", "r²SCAN puts Cu's and Ag's filled d levels too high, so such a compound's gap is typically 0.6 to 1.1 eV too narrow, and can close."], "caution": "Some of these results are doubtful; see the notes after them.", "structure": {"cell": {"a": 10.763, "b": 10.816, "c": 6.57}, "sites": [["Sr", "4a", 0, 0, 0], ["Cu", "8c", 0.1301, 0.2189, 0.4054], ["Ge", "4b", 0.25, 0.3536, 0.903], ["Se", "4b", 0.25, 0.0522, 0.2451], ["Se", "4b", 0.25, 0.3934, 0.2587], ["Se", "8c", 0.0765, 0.2471, 0.7589]], "relaxed_in": "r²SCAN", "starting_structure": "a calculated one from the Materials Project"}, "values": {"lines_allowed_by_symmetry": 45, "strongest_line_cm-1": 186, "strongest_line_percent_of_area": 39, "strongest_line_efficiency_1e-9_per_cm_per_sr": 16000, "total_efficiency_1e-9_per_cm_per_sr": 40000, "lines": [{"frequency_cm-1": 53, "symmetry": "A1", "area_percent_of_strongest": "<1", "kinetic_energy_and_motion": "Se 54%, Cu 26%, Ge 20%"}, {"frequency_cm-1": 58, "symmetry": "A2", "area_percent_of_strongest": "<1", "kinetic_energy_and_motion": "Cu 49%, Se 35%, Sr 16%"}, {"frequency_cm-1": 60, "symmetry": "B1", "area_percent_of_strongest": "<1", "kinetic_energy_and_motion": "Se 45%, Sr 42%"}, {"frequency_cm-1": 60, "symmetry": "A2", "area_percent_of_strongest": "<1", "kinetic_energy_and_motion": "Sr 51%, Cu 27%, Se 22%"}, {"frequency_cm-1": 63, "symmetry": "B2", "area_percent_of_strongest": "<1", "kinetic_energy_and_motion": "Se 58%, Cu 25%"}, {"frequency_cm-1": 66, "symmetry": "A1", "area_percent_of_strongest": 4, "kinetic_energy_and_motion": "Sr 44%, Cu 31%, Se 24%"}, {"frequency_cm-1": 71, "symmetry": "B1", "area_percent_of_strongest": 1, "kinetic_energy_and_motion": "Cu 64%, Se 20%"}, {"frequency_cm-1": 78, "symmetry": "B2", "area_percent_of_strongest": "<1", "kinetic_energy_and_motion": "Se 40%, Sr 31%, Cu 24%"}, {"frequency_cm-1": 81, "symmetry": "A2", "area_percent_of_strongest": "<1", "kinetic_energy_and_motion": "Cu 70%, Se 30%"}, {"frequency_cm-1": 82, "symmetry": "A2", "area_percent_of_strongest": 1, "kinetic_energy_and_motion": "Se 44%, Cu 32%, Sr 20%"}, {"frequency_cm-1": 93, "symmetry": "B2", "area_percent_of_strongest": "<1", "kinetic_energy_and_motion": "Cu 39%, Se 31%, Sr 18%"}, {"frequency_cm-1": 94, "symmetry": "B1", "area_percent_of_strongest": "<1", "kinetic_energy_and_motion": "Cu 59%, Se 27%"}, {"frequency_cm-1": 98, "symmetry": "B1", "area_percent_of_strongest": "<1", "kinetic_energy_and_motion": "Sr 53%, Cu 26%, Se 19%"}, {"frequency_cm-1": 98, "symmetry": "A2", "area_percent_of_strongest": "<1", "kinetic_energy_and_motion": "Se 57%, Ge 32%"}, {"frequency_cm-1": 101, "symmetry": "A1", "area_percent_of_strongest": 9, "kinetic_energy_and_motion": "Cu 50%, Se 33%"}, {"frequency_cm-1": 104, "symmetry": "B2", "area_percent_of_strongest": 2, "kinetic_energy_and_motion": "Se 35%, Sr 28%, Cu 19%"}, {"frequency_cm-1": 109, "symmetry": "A1", "area_percent_of_strongest": 3, "kinetic_energy_and_motion": "Sr 36%, Se 31%, Cu 26%"}, {"frequency_cm-1": 116, "symmetry": "A1", "area_percent_of_strongest": 23, "kinetic_energy_and_motion": "Se 57%, Cu 25%, Ge 17%"}, {"frequency_cm-1": 117, "symmetry": "B1", "area_percent_of_strongest": 1, "kinetic_energy_and_motion": "Sr 43%, Se 32%, Cu 22%"}, {"frequency_cm-1": 119, "symmetry": "B2", "area_percent_of_strongest": 1, "kinetic_energy_and_motion": "Sr 58%, Se 23%, Cu 16%"}, {"frequency_cm-1": 122, "symmetry": "B2", "area_percent_of_strongest": "<1", "kinetic_energy_and_motion": "Sr 34%, Se 32%, Cu 27%"}, {"frequency_cm-1": 122, "symmetry": "A1", "area_percent_of_strongest": 3, "kinetic_energy_and_motion": "Se 92%"}, {"frequency_cm-1": 123, "symmetry": "A2", "area_percent_of_strongest": "<1", "kinetic_energy_and_motion": "Se 77%, Cu 22%"}, {"frequency_cm-1": 132, "symmetry": "A2", "area_percent_of_strongest": "<1", "kinetic_energy_and_motion": "Se 61%, Cu 29%; stretches Cu–Se"}, {"frequency_cm-1": 133, "symmetry": "B1", "area_percent_of_strongest": 2, "kinetic_energy_and_motion": "Se 46%, Cu 43%; stretches Cu–Se"}, {"frequency_cm-1": 137, "symmetry": "B1", "area_percent_of_strongest": 3, "kinetic_energy_and_motion": "Se 71%"}, {"frequency_cm-1": 153, "symmetry": "B2", "area_percent_of_strongest": "<1", "kinetic_energy_and_motion": "Cu 49%, Se 42%"}, {"frequency_cm-1": 157, "symmetry": "A2", "area_percent_of_strongest": 4, "kinetic_energy_and_motion": "Se 70%, Cu 21%; stretches Cu–Se"}, {"frequency_cm-1": 157, "symmetry": "B1", "area_percent_of_strongest": "<1", "kinetic_energy_and_motion": "Se 74%"}, {"frequency_cm-1": 166, "symmetry": "A1", "area_percent_of_strongest": 4, "kinetic_energy_and_motion": "Se 73%, Cu 25%; stretches Cu–Se"}, {"frequency_cm-1": 167, "symmetry": "B2", "area_percent_of_strongest": 2, "kinetic_energy_and_motion": "Se 75%; stretches Cu–Se"}, {"frequency_cm-1": 170, "symmetry": "B2", "area_percent_of_strongest": "<1", "kinetic_energy_and_motion": "Se 71%, Cu 23%; stretches Cu–Se"}, {"frequency_cm-1": 184, "symmetry": "A2", "area_percent_of_strongest": "<1", "kinetic_energy_and_motion": "Se 59%, Cu 40%; stretches Cu–Se"}, {"frequency_cm-1": 186, "symmetry": "A1", "area_percent_of_strongest": 100, "kinetic_energy_and_motion": "Se 80%, Cu 19%; stretches Cu–Se"}, {"frequency_cm-1": 194, "symmetry": "A1", "area_percent_of_strongest": 6, "kinetic_energy_and_motion": "Cu 55%, Se 37%; stretches Cu–Se"}, {"frequency_cm-1": 195, "symmetry": "B2", "area_percent_of_strongest": 5, "kinetic_energy_and_motion": "Se 98%"}, {"frequency_cm-1": 197, "symmetry": "B1", "area_percent_of_strongest": 11, "kinetic_energy_and_motion": "Se 70%, Cu 28%; stretches Cu–Se"}, {"frequency_cm-1": 207, "symmetry": "A1", "area_percent_of_strongest": 58, "kinetic_energy_and_motion": "Se 79%, Cu 16%; stretches Cu–Se"}, {"frequency_cm-1": 216, "symmetry": "B2", "area_percent_of_strongest": 1, "kinetic_energy_and_motion": "Se 54%, Cu 42%; stretches Cu–Se"}, {"frequency_cm-1": 258, "symmetry": "B1", "area_percent_of_strongest": "<1", "kinetic_energy_and_motion": "Ge 56%, Se 44%; stretches Ge–Se"}, {"frequency_cm-1": 260, "symmetry": "A1", "area_percent_of_strongest": 2, "kinetic_energy_and_motion": "Ge 51%, Se 48%; stretches Ge–Se"}, {"frequency_cm-1": 264, "symmetry": "B2", "area_percent_of_strongest": "<1", "kinetic_energy_and_motion": "Ge 51%, Se 48%; stretches Ge–Se"}, {"frequency_cm-1": 269, "symmetry": "A2", "area_percent_of_strongest": "<1", "kinetic_energy_and_motion": "Ge 55%, Se 45%; stretches Ge–Se"}, {"frequency_cm-1": 276, "symmetry": "A1", "area_percent_of_strongest": 2, "kinetic_energy_and_motion": "Ge 59%, Se 41%; stretches Ge–Se"}, {"frequency_cm-1": 280, "symmetry": "B2", "area_percent_of_strongest": "<1", "kinetic_energy_and_motion": "Ge 62%, Se 38%; stretches Ge–Se"}], "optical_modes_by_where_symmetry_allows_them": {"Raman": "10A2", "Raman and infrared": "12A1 + 10B1 + 13B2"}, "mean_electronic_permittivity": 8.22}, "ground_state": {"method": "r²SCAN", "program": "dft", "energy_above_hull_meV_per_atom": 12, "magnetic_order": "none"}, "notes_on_the_results": {"notes": ["In the vibration at 186 cm⁻¹, with the largest move of an atom taken as 0.1 Å, the first-order changes of length include +0.05 to +0.08 Å for Ge–Se (2.38 to 2.39 Å long), −0.16 to +0.04 Å for Cu–Se (2.41 to 2.48 Å long, and changing most at 2.41) and −0.05 to +0.01 Å for Sr–Se (3.19 to 3.33 Å long, and changing most at 3.33).", "For the three strongest lines, the sites with at least 15% of the kinetic energy are: Se3 (47%), Se2 (24%) and Cu (19%) in the A1 line at 186 cm⁻¹; Se3 (49%), Cu (16%) and Se2 (15%) in the A1 line at 207 cm⁻¹; Se2 (30%), Cu (25%) and Ge (17%) in the A1 line at 116 cm⁻¹. An element's sites are numbered in the structure's order.", "With a least direct gap of only 1.07 eV in r²SCAN, the Raman strengths are rough, and in our test a gap of 1.2 eV gave ZnO the wrong strongest line. They grow fast as a gap narrows, so any error in the gap shows in them, and a laser of 2.33 eV that is near the real gap, or above it, gives other strengths, by resonance."]}, "run_times": {"this_property": ["r²SCAN DFPT Γ-point phonons, permittivity and Born charges with their ground state (16 atoms, 75 k-points, 320-point k-mesh for the density and further k-points of its own for the field's response): 8.2 min on 16 vCPUs (AMD EPYC).", "r²SCAN DFPT Raman tensors and χ⁽²⁾ with their ground state (16 atoms, 48 k-points, 320-point k-mesh for the density and further k-points of its own for the field's response): 21 min on 16 vCPUs (AMD EPYC).", "Together these used 7.8 vCPU-hours."]}}